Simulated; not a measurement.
{"formula": "FeS2", "space_group": "Pnnm", "property": "Seebeck coefficient against doping and temperature", "of": {"carriers": "electrons"}, "method": {"name": "Boltzmann equation at a constant relaxation time, on r²SCAN's bands with spin–orbit coupling", "program": "The DFT code and BoltzTraP2 26.3.1"}, "notes": ["Each mass is that of one parabolic band with as many electrons and the same conductivity or Seebeck coefficient. Those are of the electrons alone, and count the undoped crystal's own among them.", "The values without an axis are for grains of all orientations side by side.", "While one sign of carrier conducts, the coefficient depends on how the relaxation time changes with energy, and not on its length. The second set of values has scattering in proportion to the density of states, which in doped crystals missed measurements by more, nearly always falling short, and sometimes had the wrong sign.", "Doping only moves the Fermi level in the static crystal's bands, which is crude at 10²¹ per cm³. Phonon drag and polarons are left out, and whether the crystal can be so doped or so heated isn't calculated.", "The remaining notes are on the crystal's structure and ground state.", "The gap in r²SCAN is typically 20 to 30% too narrow, by our tests."], "caution": "Some of these results are doubtful; see the notes after them.", "values": {"net_doping_per_cm3": [1e+18, 1e+19, 1e+20, 1e+21], "seebeck_coefficient_microvolt_per_K": {"300 K": [-719, -522, -331, -168], "600 K": [-832, -633, -436, -244], "900 K": [-790, -674, -476, -279]}, "seebeck_coefficient_with_scattering_by_density_of_states_microvolt_per_K": {"300 K": [-585, -388, -210, -93], "600 K": [-738, -540, -345, -177], "900 K": [-662, -610, -414, -227]}, "seebeck_coefficient_by_axis_microvolt_per_K": {"a": {"300 K": [-722, -525, -336, -174], "600 K": [-837, -639, -441, -248], "900 K": [-791, -678, -481, -284]}, "b": {"300 K": [-704, -506, -318, -165], "600 K": [-828, -630, -433, -243], "900 K": [-798, -673, -476, -280]}, "c": {"300 K": [-730, -532, -338, -165], "600 K": [-828, -630, -432, -238], "900 K": [-783, -668, -471, -273]}}, "conductivity_over_relaxation_time_1e18_per_ohm_m_s": {"300 K": [0.017, 0.17, 1.8, 19], "600 K": [0.019, 0.19, 1.9, 19], "900 K": [0.02, 0.18, 1.8, 18]}, "conductivity_over_relaxation_time_by_axis_1e18_per_ohm_m_s": {"a": {"300 K": [0.019, 0.19, 1.9, 22], "600 K": [0.022, 0.22, 2.2, 23], "900 K": [0.024, 0.22, 2.2, 22]}, "b": {"300 K": [0.016, 0.16, 1.6, 16], "600 K": [0.016, 0.16, 1.6, 16], "900 K": [0.017, 0.16, 1.6, 15]}, "c": {"300 K": [0.017, 0.17, 1.8, 20], "600 K": [0.019, 0.19, 1.9, 19], "900 K": [0.02, 0.18, 1.8, 18]}}, "undoped_seebeck_coefficient_microvolt_per_K": {"600 K": -124, "900 K": -192}, "undoped_seebeck_coefficient_with_scattering_by_density_of_states_microvolt_per_K": {"600 K": 461, "900 K": 124}, "undoped_seebeck_coefficient_by_axis_microvolt_per_K": {"a": {"600 K": 29, "900 K": -174}, "b": {"600 K": -243, "900 K": -243}, "c": {"600 K": -240, "900 K": -171}}, "undoped_conductivity_over_relaxation_time_1e18_per_ohm_m_s": {"600 K": 5e-05, "900 K": 0.0081}, "undoped_conductivity_over_relaxation_time_by_axis_1e18_per_ohm_m_s": {"a": {"600 K": 6.6e-05, "900 K": 0.0098}, "b": {"600 K": 4e-05, "900 K": 0.0065}, "c": {"600 K": 4.6e-05, "900 K": 0.0078}}, "undoped_carriers_of_each_sign_per_cm3": {"600 K": 1400000000000000.0, "900 K": 2.6e+17}, "fermi_level_above_the_conduction_band_bottom_eV": {"300 K": [-0.12, -0.06, 0.0, 0.08], "600 K": [-0.33, -0.21, -0.09, 0.04], "900 K": [-0.56, -0.39, -0.21, -0.02]}, "conductivity_mass_in_electron_masses": {"300 K": [1.6, 1.6, 1.6, 1.5], "600 K": [1.5, 1.5, 1.5, 1.5], "900 K": [1.5, 1.5, 1.5, 1.5]}, "seebeck_mass_in_electron_masses": {"300 K": [5.7, 5.8, 6.0, 7.3], "600 K": [6.9, 6.9, 6.9, 6.9], "900 K": [6.3, 6.3, 6.3, 6.2]}, "highest_power_factor_over_relaxation_time_1e10_W_per_m_K2_s": {"300 K": 55, "600 K": 110, "900 K": 140}, "doping_at_that_power_factor_per_cm3": {"300 K": 1e+21, "600 K": 1e+21, "900 K": 1e+21}, "seebeck_coefficient_at_that_power_factor_microvolt_per_K": {"300 K": -168, "600 K": -244, "900 K": -279}, "gap_of_these_bands_eV": 1.32}, "structure": {"cell": {"a": 4.431, "b": 5.401, "c": 3.379}, "sites": [["Fe", "2a", 0, 0, 0], ["S", "4g", 0.201, 0.3778, 0]], "relaxed_in": "r²SCAN", "starting_structure": "a measured one from the Crystallography Open Database"}, "ground_state": {"method": "r²SCAN", "program": "dft", "energy_above_hull_meV_per_atom": 0, "magnetic_order": "none"}, "notes_on_the_results": {"notes": ["The undoped crystal's own electrons and holes change the coefficient by 10 μV/K or more up to 10¹⁸ per cm³ at 900 K, and the second set's often at heavier doping and lower temperature too. Those values hang on the gap, and on giving electrons and holes the same relaxation time. r²SCAN usually makes a gap too narrow. HSE06 gives these bands a gap of 2.23 eV.", "The bands have a gap of 1.32 eV, against a gap of 1.34 eV without spin–orbit coupling.", "Within 0.3 eV of their bottom, the conduction bands have minima at the zone-boundary point k = (0, 0.5, 0.5) (one valley), at the zone-boundary point k = (0, 0.5, 0.5) (one valley, 0.03 eV higher), at a point near k = (0, 0.25, 0) (2 valleys, 0.04 eV higher), at the zone-boundary point k = (0, 0.5, 0) (one valley, 0.09 eV higher) and further off at other points. Here k is in the reciprocal axes of the conventional cell. Valleys with a barrier of under 15 meV between them count as one. Where two bands cross, the interpolation can make the crossing look like a valley.", "The sums count the calculated bands' states within 1.2 eV of the band edges, with BoltzTraP2's limit on the Fermi function's argument (fd._FD_XMAX) set to 60. For the second set, our script finds the mean squared velocity at each energy in bins of 0.005 meV, on up to eight randomly shifted k-meshes.", "BoltzTraP2 interpolated the bands from 542 k-points that symmetry leaves distinct, and misses further points near the edges by about 2 meV. As a check, the sums were repeated with those further points in the interpolation, with other random shifts. That changes the given tables of Seebeck coefficients and conductivities by 2% or less, with a coefficient's size taken as at least 86 μV/K and at most 500.", "The undoped values hang on the gap, and the coefficient above all on the assumption that electrons and holes have the same relaxation time. At 600 and 900 K the two sets disagree even in its sign, so the bands alone don't settle it. At 600 K they hold only for a perfect crystal, since a real one's defects can outnumber so few carriers. At 300 K so few carriers cross the gap that they aren't given.", "The highest power factor is sought among the dopings of 10¹⁷ to 10²¹ per cm³ that give the coefficient the carriers' own sign, and leave the Fermi level within 0.5 eV of the gap. At 300, 600 and 900 K it is still rising at one of those limits."], "on_the_method": {"known_error": "In our only tests with gaps over 1 eV in r²SCAN, on three oxides and TiCoSb, whose gaps reach 2.2 eV, it fell short of all 14 measured coefficients, typically by a third."}}, "run_times": {"this_property": ["r²SCAN+SOC single point with band energies, 3 runs (6 atoms, 120 k-points): from 9 s (bands at 183 k-points) to 19 s (bands at 299 k-points) on 16 vCPUs (AMD EPYC), summing to 38 s.", "r²SCAN+SOC single point with band energies (6 atoms, 120 k-points, bands at 4 k-points): 8 s on 4 vCPUs (AMD EPYC).", "BoltzTraP2, band interpolation and Boltzmann transport, 2 runs (6 atoms, 12 bands): 87 s (582 irreducible k-points) and 92 s (542 irreducible k-points) on 4 vCPUs (AMD EPYC).", "BoltzTraP2, band interpolation and search for valleys (6 atoms, 12 bands, 542 irreducible k-points): 29 s on 4 vCPUs (AMD EPYC).", "Together these used 25 vCPU-minutes."]}}